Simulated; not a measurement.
{"formula": "Mg3ZnGa", "space_group": "C2/m", "property": "optical response and colour of a metal", "method": {"name": "r²SCAN", "program": "dft", "known_error": "In our tests on 21 metals, its reflectance near 633 nm missed the measured one by 4 percentage points in the median, but by 19 to 28 in copper, TiN and AuAl₂, and in an earlier test by 38 in VN."}, "notes": ["The spectrum is that of independent particles, without local fields or spin–orbit coupling. The free electrons' damping isn't calculated, but taken as 0.1 eV. The transitions between bands are smeared by 0.1 eV, and their lifetimes, which would smooth peaks and dips, are left out.", "A reflectance is a flat surface's at normal incidence, and the colour is that of its mirror reflection in daylight. They and ε are means over polarisations. The film is free-standing and has that mean ε, and the sunlight is AM1.5G. The sphere is far smaller than the wavelength, and a value for a range is a mean over photon energy. The dip is the lowest clear local minimum from 390 to 750 nm, and its place is only rough.", "The lowest plasmon is taken as the first energy at which ε₁ rises through zero with an ε₂ under 2, or under 5 if that zero is sharp. The strongest peak of energy loss can lie far higher. Over 8 eV ε₁ often grazes zero, so the plasmon can be many eV wide, and another zero could have counted. Its energy hasn't been tested against measurement."], "values": {"unscreened_plasma_energy_of_free_electrons_eV": 6.57, "least_unscreened_plasma_energy_over_polarisations_eV": 5.41, "polarisation_of_plasmon_and_onset": "in the direction in which the crystal conducts best", "lowest_plasmon_eV": 12.1, "interband_onset_eV": null, "reflectance_percent": {"450 nm": 80, "550 nm": 79, "633 nm": 74, "650 nm": 73}, "permittivity_at_633_nm": {"ε1": -16, "ε2": 35}, "dip_in_reflectance": {"wavelength_nm": 680, "reflectance_percent": 71}, "interband_ε2": {"0.5 eV": 99, "0.75 eV": 52, "1 eV": 35, "1.25 eV": 27, "1.5 eV": 32, "2 eV": 35, "3 eV": 8.3, "5 eV": 1.8}, "plasmonic_quality_−ε1/ε2_at_633_nm": 0.45, "colour_CIELAB": {"L*": 91, "a*": -2, "b*": -1, "C*": 2}, "sunlight_absorbed_by_an_opaque_piece_percent": 23, "daylight_through_a_10_nm_film_percent": 12, "width_of_hyperbolic_range_eV": 0.0, "absorption_of_a_small_sphere_in_water_um2_per_um3": {"400 to 700 nm": 7.5, "700 to 1350 nm": 3.1}, "mean_interband_ε2_from_800_to_2500_nm": 43}, "structure": {"cell": {"a": 9.673, "b": 4.408, "c": 9.637, "beta": 107.74}, "sites": [["Mg", "4i", 0.0926, 0, 0.401], ["Mg", "4i", 0.2546, 0, 0.7395], ["Mg", "4i", 0.3996, 0, 0.0992], ["Zn", "4i", 0.3889, 0, 0.3953], ["Ga", "4i", 0.1115, 0, 0.1136]], "relaxed_in": "r²SCAN", "starting_structure": "a calculated one from the Alexandria database"}, "ground_state": {"method": "r²SCAN", "program": "dft", "energy_above_hull_meV_per_atom": 58, "magnetic_order": "none"}, "notes_on_the_results": {"notes": ["The free electrons' plasma energy is 6.57 eV (8.0 at 50° from c, 6.1 along b and 5.4 at 32° from a). The plasmon is given for light polarised in the direction in which the crystal conducts best. With the transitions between bands, the lowest plasmon lies at 12.10 eV, where that polarisation's ε₁ rises through zero and ε₂, with the free electrons' part, is 0.18.", "For light polarised in the direction in which the crystal conducts best, the ε₂ of the transitions between bands is already over 1 at 0.3 eV, the lowest energy that is looked at, so no onset is given. A clear window, in which it stays under 1 just above the plasmon, is looked for only where the plasmon lies under 5 eV.", "At 633 nm, by axis, ε is −28 + 31i at 18° from a, −26 + 24i at 36° from c and 5.9 + 51i along b. Depending on the polarisation, the reflectance runs from 66 to 79%, a contrast of 13 points.", "The absorption of a small sphere of it in water has no strong, clear peak between 0.5 and 5 eV, but rises to 132 μm² per μm³ by 5 eV. The sphere's plasmon needs ε₁ near −3.5 and a small ε₂.", "From 1.26 eV to 1.51 eV, ε₁ is negative for one polarisation and positive for another, and that is the widest of several such stretches. But to count as hyperbolic it has to be larger in size than ε₂ in both, and no such range is 0.05 eV wide. Within that stretch it comes nearest at 1.40 eV, where ε is −46 + 21i at 54° from a and 3.2 + 44i at 36° from c."]}, "run_times": {"this_property": ["r²SCAN single point with independent-particle optics (10 atoms, 300 k-points, 114 bands, k·p interpolation between the k-points): 2.5 min on 4 vCPUs (AMD EPYC)."]}}